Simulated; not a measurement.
{"layers_of": "Cp", "formula": "C5H5", "series": "Only the coverage changes.", "abbreviations": {"Cp": "cyclopentadienyl, C5H5"}, "face": "C54-TiSi₂(131)", "about": "Part of a network of reactions for the thermal atomic layer deposition of TiSi2 on itself. The slab was cut from the crystal at rev-vdW-DF2's lattice (a = 4.805, b = 8.267, c = 8.541 Å), and is 7.5 Å thick, with its lowest 50% of atoms held and Si and Ti outermost. In rev-vdW-DF2 its surface energy is 10% above that of the lowest face that was tried, (111), at chemical potentials midway between those of the film's equilibria with its two neighbouring solids. In rev-vdW-DF2's tests of this slab with Cl, CO and an adatom, a finer k-mesh than the energies' moved an energy of adsorption by up to 0.01 eV (0.8%), a wider cell (where the site was the same) by 0.008 eV (0.5%), and more held layers by 0.01 eV (0.7%), where the percentages are of those energies' mean size. By rev-vdW-DF2's static energies this ending would take up more Si even at the film's Si-poor limit, so a lone fragment here binds to a face that would probably be partly covered. The film is taken to be this form of the crystal, though it may grow in another, or be amorphous.", "method": "Plane-wave PAW DFT in our DFT code. rev-vdW-DF2 made the structures and vibrations, from starts that learned potentials proposed, and r²SCAN+rVV10, optB88-vdW and RPBE are single points on those structures. optB88-vdW is close kin to rev-vdW-DF2, so their agreement shows little. RPBE has no dispersion, so it binds large fragments too weakly, to the slab and to each other. A star marks what is adsorbed. Energies are electronic, with no zero-point energy unless they say so. PET-MAD ran with D3 dispersion. The slab is Ti24Si48, with its lowest 36 atoms held, in a cell of 1.11 nm² by 27.5 Å, with a dipole correction. Its k-mesh is 2×2 shifted for structures and 3×3 shifted for energies, which are extrapolated from a Gaussian smearing of 0.2 eV. Each energy had a search for lower electronic states. rev-vdW-DF2's also tested for a magnet, and the other methods have spin only where it found one. Each layer is the lowest that was found with every copy whole and touching the slab, and with no atom of the slab over about 1.8 Å from its site. It has to repeat with the cell, so an order that doesn't fit is missed. Copies may not come within bonding distance, of about 1.25 single bonds, except by metal, Si or B atoms, or as bare P. Nothing here tests a layer against breaking up, or against a compound of the film. The cell holds only a few copies, and some counts can't pack evenly in it. So where the binding jumps, and by how much, depends on the cell as well as on the ligand. ", "known_errors": ["Against 9 binding energies of H, O and small molecules on Ru, Rh and Ir, derived from measurements, the mean absolute error was 0.33 eV (29% of the mean size) in rev-vdW-DF2, 0.49 (43%) in r²SCAN+rVV10, 0.33 (29%) in optB88-vdW and 0.29 (25%) in RPBE. In rev-vdW-DF2, all of them were too strong. RPBE's error is mostly that of NH₃ and two alkanes, which it binds too weakly or not at all. In rev-vdW-DF2, 7 differences between them of over 0.2 eV (0.61 on average) were 25% off, and 100% had the right sign. So rev-vdW-DF2 missed our pass mark (0.2 eV and 25%, with differences under 50% off and 85% right in sign). Trends between faces are barely tested. No measured case had a halogen, a precursor or a large ligand, or was on Mo or a compound.", "Against the 7 densest layers seen in vacuum on Ru and Rh, the mean absolute error was 0.10 of a layer (17% of the mean size) in rev-vdW-DF2, 0.14 (23%) in r²SCAN+rVV10, 0.10 (17%) in optB88-vdW and 0.08 (14%) in RPBE. Ours end where one more molecule binds by under 30 kT, partly at assumed temperatures, and Cl's and Br's were 56% and 31% too dense in rev-vdW-DF2, though slow sticking may limit the measured ones. Against 2 measured falls of binding with coverage on Ru, the mean absolute error was 0.18 eV (41% of the mean size) in rev-vdW-DF2, 0.15 (34%) in r²SCAN+rVV10, 0.18 (40%) in optB88-vdW and 0.07 (16%) in RPBE. So rev-vdW-DF2 met our pass mark (20% in the layers, and 0.2 eV and 50% in the falls). No measured case was of a large ligand, or on Mo or a compound.", "For 42 random fragments and faces, a search twice as long from another seed differed by 0.010 eV a copy on average over 216 counts (4% of their mean change with coverage), and 0.24 at worst, where no atom of the slab had moved by over 0.8 Å. Where one had, it was 0.037 eV a copy on average over 69 counts (11% of their mean change with coverage), and 0.23 at worst.", "In 54 random cases with no spin in the narrower cells, VASP's r²SCAN+rVV10 gave the changes in a copy's mean energy with coverage within 0.011 eV of this program's on average (2.4% of their mean size), and 0.05 eV at worst."], "search": "At each count the learned potential PET-MAD began 80 to 96 relaxations, of ordered and random arrangements and of changes to the lowest. Another learned potential also ranked the lowest, with short anneals. DFT relaxed up to 5 of each count, and a lower one may exist.", "reaction": "5 CH4(g) → (Cp)* + 7.5 H2(g)", "how_to_read": "A further copy's energy is the mean for those added since the row before. Structures have z from the clean slab's highest atom, and leave out H. Distances between copies leave out H.", "clean_face_in_rev-vdW-DF2": {"sides_Å": [[11.3, 0.0], [-0.33, 9.78]], "repeats_of_its_smallest_cell": 3, "work_function_eV": 4.38, "highest_atoms_Å": "Si 7.23 2.15 -2.34; Si 3.25 8.67 -2.34; Si 10.89 5.41 -2.34; Ti 9.73 1.04 -2.31; Ti 5.75 7.56 -2.31; Ti 2.09 4.30 -2.31; Si 4.61 3.26 -2.24; Si 0.95 0.00 -2.24; Si 8.27 6.52 -2.24; Si 8.34 4.55 -0.61; Si 4.68 1.29 -0.61; Si 0.70 7.81 -0.61; Ti 10.79 3.55 -0.62; Ti 7.13 0.28 -0.62; Ti 3.15 6.81 -0.62; Si 1.98 2.47 -0.55; Si 9.29 8.99 -0.55; Si 5.63 5.73 -0.55; Si 11.26 1.05 -0.03; Si 7.28 7.57 -0.03; Si 3.62 4.31 -0.03; Ti 6.21 3.27 -0.07; Ti 2.55 0.00 -0.07; Ti 9.87 6.53 -0.07; Si 8.75 2.11 0.00; Si 4.76 8.63 0.00; Si 1.10 5.37 0.00"}, "layers": [{"copies": 1, "per_nm²": 0.9, "each_further_copy_eV": {"rev-vdW-DF2": 3.81, "r²SCAN+rVV10": 4.55, "optB88-vdW": 3.8, "RPBE": 5.4, "range": "1.60 eV, 36% of their mean size (0.75 eV without RPBE)", "signs": "agree"}, "in_rev-vdW-DF2": {"copies_by_their_bonds": {"C to 1 Ti (×5)": 1}, "bonds_to_the_slab_Å": {"C–Ti": "2.38 to 2.42"}, "mean_bader_charge_e": -0.48, "work_function_eV": 4.24, "largest_move_of_a_slab_atom_Å": 0.34, "structure_Å": "C -2.16 5.56 2.35; C -0.74 5.64 2.37; C -0.37 7.01 2.32; C -1.56 7.79 2.30; C -2.66 6.89 2.34"}}, {"copies": 2, "per_nm²": 1.8, "each_further_copy_eV": {"rev-vdW-DF2": 3.99, "r²SCAN+rVV10": 4.71, "optB88-vdW": 3.95, "RPBE": 5.72, "range": "1.77 eV, 39% of their mean size (0.76 eV without RPBE)", "signs": "agree"}, "mean_of_all_copies_eV": {"rev-vdW-DF2": 3.9, "r²SCAN+rVV10": 4.63, "optB88-vdW": 3.87, "RPBE": 5.56}, "in_rev-vdW-DF2": {"copies_by_their_bonds": {"C to 1 Ti (×5)": 2}, "bonds_to_the_slab_Å": {"C–Ti": "2.40 to 2.43"}, "to_the_nearest_other_copy_Å": "3.41", "mean_bader_charge_e": -0.5, "work_function_eV": 4.16, "largest_move_of_a_slab_atom_Å": 0.37, "structure_Å": "C 10.90 6.22 2.37; C 10.13 7.41 2.45; C 8.76 7.05 2.37; C 8.69 5.64 2.22; C 10.01 5.13 2.22; C 1.48 0.39 2.41; C 2.20 -0.83 2.49; C 3.59 -0.52 2.42; C 3.72 0.88 2.25; C 2.41 1.45 2.25"}}, {"copies": 3, "per_nm²": 2.7, "each_further_copy_eV": {"rev-vdW-DF2": 5.37, "r²SCAN+rVV10": 6.08, "optB88-vdW": 5.28, "RPBE": 7.27, "range": "1.99 eV, 33% of their mean size (0.80 eV without RPBE)", "signs": "agree"}, "mean_of_all_copies_eV": {"rev-vdW-DF2": 4.39, "r²SCAN+rVV10": 5.11, "optB88-vdW": 4.34, "RPBE": 6.13}, "in_rev-vdW-DF2": {"copies_by_their_bonds": {"C to 1 Ti (×5)": 2, "C to 1 Ti (×2)": 1}, "bonds_to_the_slab_Å": {"C–Ti": "2.35 to 2.55"}, "to_the_nearest_other_copy_Å": "3.09 to 3.27", "mean_bader_charge_e": -0.52, "work_function_eV": 4.21, "largest_move_of_a_slab_atom_Å": 0.36, "structure_Å": "C 10.84 6.15 2.38; C 10.10 7.36 2.51; C 8.73 7.04 2.35; C 8.63 5.65 2.11; C 9.93 5.09 2.14; C 0.93 10.03 2.33; C 1.75 8.87 2.42; C 3.10 9.31 2.45; C 3.12 10.72 2.34; C 1.77 11.17 2.26; C 7.63 2.89 3.06; C 8.55 1.82 3.06; C 7.97 0.74 2.37; C 6.68 1.13 1.90; C 6.49 2.51 2.31"}}, {"copies": 4, "per_nm²": 3.6, "each_further_copy_eV": {"rev-vdW-DF2": 5.71, "r²SCAN+rVV10": 6.43, "optB88-vdW": 5.63, "RPBE": 7.7, "range": "2.07 eV, 33% of their mean size (0.80 eV without RPBE)", "signs": "agree"}, "mean_of_all_copies_eV": {"rev-vdW-DF2": 4.72, "r²SCAN+rVV10": 5.44, "optB88-vdW": 4.66, "RPBE": 6.52}, "in_rev-vdW-DF2": {"copies_by_their_bonds": {"C to 1 Ti (×5)": 2, "C to 1 Ti (×2)": 1, "C to 1 Si; C to 1 Ti; H to 1 Ti": 1}, "bonds_to_the_slab_Å": {"C–Si": "2.17", "C–Ti": "2.38 to 2.53", "H–Ti": "2.10"}, "to_the_nearest_other_copy_Å": "3.12 to 3.32", "mean_bader_charge_e": -0.53, "work_function_eV": 4.11, "largest_move_of_a_slab_atom_Å": 0.52, "structure_Å": "C 2.77 7.53 1.92; C 4.05 7.11 2.39; C 4.67 8.18 3.05; C 3.79 9.27 3.04; C 2.63 8.92 2.30; C 9.39 5.74 2.55; C 10.74 6.17 2.54; C 10.75 7.58 2.35; C 9.41 8.02 2.27; C 8.57 6.89 2.41; C -0.15 2.96 1.78; C 1.01 3.20 2.52; C 1.29 2.04 3.30; C 0.33 1.08 3.04; C -0.56 1.58 2.01; C 7.24 2.97 2.36; C 6.43 4.13 2.49; C 5.08 3.72 2.36; C 5.06 2.32 2.14; C 6.39 1.85 2.15"}}, {"copies": 5, "per_nm²": 4.5, "each_further_copy_eV": {"rev-vdW-DF2": 7.94, "r²SCAN+rVV10": 8.66, "optB88-vdW": 7.8, "RPBE": 9.49, "range": "1.69 eV, 20% of their mean size (0.86 eV without RPBE)", "signs": "agree"}, "mean_of_all_copies_eV": {"rev-vdW-DF2": 5.36, "r²SCAN+rVV10": 6.09, "optB88-vdW": 5.29, "RPBE": 7.12}, "in_rev-vdW-DF2": {"copies_by_their_bonds": {"C to 1 Si": 2, "C to 1 Si and 1 Ti; C to 1 Ti; H to 1 Ti": 1, "C to 1 Ti (×2); H to 1 Ti": 1, "C to 1 Ti (×5)": 1}, "bonds_to_the_slab_Å": {"C–Si": "1.96 to 2.15", "C–Ti": "2.30 to 2.43", "H–Ti": "1.98 to 2.11"}, "to_the_nearest_other_copy_Å": "2.91 to 3.37", "mean_bader_charge_e": -0.6, "work_function_eV": 4.0, "largest_move_of_a_slab_atom_Å": 0.35, "structure_Å": "C 8.62 2.34 3.31; C 7.30 2.81 3.22; C 6.68 2.28 2.08; C 7.64 1.35 1.43; C 8.84 1.44 2.26; C 0.88 0.48 3.47; C 1.57 0.06 2.31; C 2.89 0.64 2.37; C 2.98 1.37 3.57; C 1.75 1.28 4.23; C 2.24 4.62 3.77; C 2.11 4.07 2.53; C 3.45 3.92 1.92; C 4.37 4.49 2.94; C 3.64 4.86 4.03; C 3.20 7.81 3.47; C 3.56 7.31 2.25; C 4.91 7.81 1.90; C 5.31 8.62 3.06; C 4.30 8.59 3.98; C 10.91 6.63 2.37; C 9.95 7.68 2.35; C 8.66 7.10 2.31; C 8.81 5.69 2.30; C 10.20 5.40 2.35"}}, {"copies": 6, "per_nm²": 5.4, "each_further_copy_eV": {"rev-vdW-DF2": 7.83, "r²SCAN+rVV10": 8.53, "optB88-vdW": 7.88, "RPBE": 10.55, "range": "2.72 eV, 31% of their mean size (0.70 eV without RPBE)", "signs": "agree"}, "mean_of_all_copies_eV": {"rev-vdW-DF2": 5.77, "r²SCAN+rVV10": 6.49, "optB88-vdW": 5.72, "RPBE": 7.69}, "in_rev-vdW-DF2": {"copies_by_their_bonds": {"C to 1 Si": 2, "C to 1 Si; C to 1 Si and 1 Ti; H to 1 Ti": 1, "C to 1 Si and 1 Ti; C to 1 Ti (×3)": 1, "C to 1 Ti (×2); H to 1 Ti (×2)": 1, "C to 1 Si and 1 Ti; C to 1 Ti (×4)": 1}, "bonds_to_the_slab_Å": {"C–Si": "1.98 to 2.21", "C–Ti": "2.27 to 2.65", "H–Ti": "2.02 to 2.06"}, "to_the_nearest_other_copy_Å": "2.85 to 3.13", "mean_bader_charge_e": -0.68, "work_function_eV": 3.74, "largest_move_of_a_slab_atom_Å": 0.33, "structure_Å": "C 2.84 6.43 2.34; C 3.41 6.01 3.51; C 2.57 5.01 4.10; C 1.49 4.80 3.29; C 1.57 5.71 2.13; C 10.37 2.84 2.60; C 10.73 2.27 3.80; C 9.85 1.17 4.07; C 8.95 1.05 3.05; C 9.19 2.14 2.07; C 6.68 7.52 3.07; C 7.01 8.14 1.79; C 6.05 9.29 1.62; C 5.34 9.37 2.87; C 5.72 8.29 3.70; C 1.61 1.54 2.13; C 2.64 0.97 2.88; C 2.52 -0.44 2.82; C 1.39 -0.76 2.07; C 0.72 0.48 1.67; C 9.41 5.86 2.42; C 9.38 5.45 3.77; C 9.88 6.50 4.55; C 10.22 7.58 3.71; C 9.94 7.19 2.39; C 5.48 4.77 1.95; C 6.58 4.05 2.43; C 6.23 2.67 2.48; C 4.95 2.52 1.95; C 4.40 3.83 1.65"}}], "denser_layers": "The search stopped once further copies bound over 3.5 eV more weakly than a lone one on PET-MAD. Beyond 4 in the cell further copies bind over 3.5 eV more weakly than a lone one in rev-vdW-DF2, so those rows are forced packings. A real layer may saturate well before that.", "whether_the_methods_agree_on_further_copies": {"margin_eV": 0.05, "on_each_member's_sign": {"agree": 6, "disagree": 0}, "on_each_pair's_order": {"agree": 14, "disagree": 1}}, "run_times": ["a search for a fragment's layers with the learned potential PET-MAD (132 atoms): 3,079 s on 16 vCPUs (AMD EPYC).", "anneals by molecular dynamics, and relaxations with a learned potential, and not DFT, 6 runs (82 to 132 atoms): 133 to 212 s each on one shared H100.", "relaxations with a learned potential, and not DFT, 6 runs (82 to 132 atoms): 2 to 4 s each on one shared H100.", "rev-vdW-DF2 relaxation of a slab in our DFT code, 27 runs (72 to 132 atoms): 31 to 1,005 s each on 16 vCPUs (AMD EPYC, Intel Xeon).", "rev-vdW-DF2 single point on a slab in our DFT code, with a search for lower electronic states, 8 runs (72 to 132 atoms): 82 to 1,055 s each on 16 vCPUs (AMD EPYC, Intel Xeon).", "r²SCAN+rVV10 single point on a slab in our DFT code, with a search for lower electronic states, 7 runs (72 to 132 atoms): 96 to 293 s each on 16 vCPUs (AMD EPYC, Intel Xeon).", "optB88-vdW single point on a slab in our DFT code, with a search for lower electronic states, 7 runs (72 to 132 atoms): 39 to 151 s each on 16 vCPUs (AMD EPYC, Intel Xeon).", "RPBE single point on a slab in our DFT code, with a search for lower electronic states, 7 runs (72 to 132 atoms): 33 to 173 s each on 16 vCPUs (AMD EPYC, Intel Xeon)."]}